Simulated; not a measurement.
{"formula": "BaSnF4", "space_group": "P4/nmm", "property": "dielectric response", "method": {"name": "r²SCAN perturbation theory for the field, and r²SCAN+rVV10 finite displacements for the vibrations, at 0 K", "program": "dft", "known_error": "In our tests against measurements, in r²SCAN, electronic permittivities of main-group and closed-shell compounds were typically 4% too high (65 crystals), and static ones from 20 to 40 were 16% off (20, mostly measured at room temperature)."}, "notes": ["The indices and the reflectance, at normal incidence, hold well below the gap and above the vibrations, and the polarisability is by Clausius and Mossotti's relation. A single permittivity is a mean over directions, and the single index and the reflectance follow from the mean electronic permittivity. The principal indices are listed lowest first, and the birefringence is their spread.", "Tensors have x along a and y in the plane of a and b, and a Born tensor is that of the atom at its site's listed position, with a row for each direction of the field. An element's sites are numbered in the structure's order.", "The listed frequencies are harmonic, at Γ and transverse, with each degenerate set given once. Stability away from Γ wasn't calculated.", "The values leave out spin–orbit coupling.", "The remaining notes are on the crystal's structure and ground state.", "The gap of a halide in r²SCAN+rVV10 is typically 25 to 35% too narrow, by our tests."], "values": {"static_permittivity": 24.6, "electronic_permittivity": 3.1, "ionic_permittivity": 21.5, "refractive_index": 1.76, "principal_refractive_indices": [1.686, 1.796, 1.796], "birefringence": 0.109, "reflectance_below_the_gap": 0.076, "electronic_polarisability_Å3_per_formula_unit": 9.86, "static_permittivity_tensor": [[33.1, 0, 0], [0, 33.1, 0], [0, 0, 7.68]], "electronic_permittivity_tensor": [[3.22, 0, 0], [0, 3.22, 0], [0, 0, 2.84]], "born_charges_e": [{"site": "Ba", "mean": 2.79, "tensor": [[2.72, 0, 0], [0, 2.72, 0], [0, 0, 2.92]]}, {"site": "Sn", "mean": 3.11, "tensor": [[3.4, 0, 0], [0, 3.4, 0], [0, 0, 2.54]]}, {"site": "F1", "mean": -1.41, "tensor": [[-1.35, 0, 0], [0, -1.35, 0], [0, 0, -1.52]]}, {"site": "F2", "mean": -1.32, "tensor": [[-1.06, 0, 0], [0, -1.06, 0], [0, 0, -1.83]]}, {"site": "F3", "mean": -1.59, "tensor": [[-0.74, 0, 0], [0, -2.96, 0], [0, 0, -1.06]]}], "infrared_active_frequencies_cm-1": [59, 92, 105, 144, 224, 246, 320, 322, 420], "permittivity_that_each_adds": [5.22, 9.11, 0.5, 4.77, 0.33, 0.95, 0.47, 0.07, 0.09], "other_optical_frequencies_cm-1": [50, 66, 70, 106, 147, 154, 220, 224, 239, 269, 304, 325, 457], "highest_polar_longitudinal_frequency_cm-1": 460}, "measured": ["Measured: highest zone-centre phonon 467 cm⁻¹ (powder, Raman at ambient pressure)."], "structure": {"origin_choice": 2, "cell": {"a": 4.307, "c": 10.823}, "sites": [["Ba", "2c", 0.25, 0.25, 0.1367], ["Sn", "2c", 0.25, 0.25, 0.6199], ["F", "2a", 0.75, 0.25, 0], ["F", "2c", 0.25, 0.25, 0.8116], ["F", "4f", 0.75, 0.25, 0.3186]], "relaxed_in": "r²SCAN+rVV10", "starting_structure": "a calculated one from the Materials Project"}, "ground_state": {"method": "r²SCAN+rVV10", "program": "dft", "energy_above_hull_meV_per_atom": 0, "magnetic_order": "none"}, "notes_on_the_results": {"notes": ["Of the 21.5 that the ions add to the mean permittivity, 9.11 comes from the vibration at 92 cm⁻¹ (kinetic energy 82% F and 16% Sn), 5.22 from that at 59 cm⁻¹ (47% Ba, 29% Sn and 24% F) and 4.77 from that at 144 cm⁻¹ (79% F and 20% Sn). The polar vibrations' mean frequency, weighted by what each adds and taken over inverse squares, is 87 cm⁻¹.", "The lowest optical vibration's kinetic energy is 71% Sn and 29% F, and the highest one's 84% F and 15% Sn.", "The structure's symmetry forbids piezoelectricity."]}, "run_times": {"this_property": ["r²SCAN+rVV10 finite-difference Γ-point phonons with their ground state (12 atoms, 64 k-points): 2.4 min on 16 vCPUs (AMD EPYC).", "r²SCAN DFPT permittivity and Born charges with their ground state (12 atoms, 64 k-points, 64-point k-mesh for the field's response in a reduced basis): 42 s on 16 vCPUs (AMD EPYC).", "Together these used 50 vCPU-minutes."]}}